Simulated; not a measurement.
{"formula": "C9H6O8Pb2", "space_group": "P-1", "property": "relaxed structure and formation energy", "method": {"name": "r²SCAN+rVV10", "program": "dft", "known_error": "On molecular and organic crystals with hydrogen in our tests, none with a Hubbard U, it put 14 formation energies 0.1 eV per atom below their measured enthalpies, and made volumes 5% too small, on average. Its competing phases and elements may have used any of our builds. Put on one zero, their energies agreed within 0.13 meV per atom in nine of ten, but about one magnetic run in fifty ended in another state."}, "notes": ["The values with spin–orbit coupling rest on a further run, with no atom moved. All the others leave it out. In our tests on four compounds of Pb, formation energies lay 0.12 eV per atom below measured enthalpies on average without the coupling, and 0.03 below with it.", "The hull is built from a list of measured and predicted phases of these elements, in the same method. Most of those were relaxed by a learned potential and then loosely by DFT, which in a few left the potential's cell as it was.", "Without spin–orbit coupling, which lowers free atoms of Tl, Pb, Bi and Po, the cohesive energy is too high.", "The formation energy leaves out zero-point energy, which matters with so much hydrogen.", "An organic compound can lie far above the hull and still keep, since its bonds change only over high barriers.", "The groups are judged by their atoms' distances, and leave out bonds to metals.", "A label such as Pb1 counts that element's sites, in the structure's order.", "The formation energy is relative to fcc Pb, H₂ molecules, graphite and O₂ molecules.", "Our list of phases has no other structure of this formula, so none was compared.", "The gap in r²SCAN+rVV10 is typically 20 to 30% too narrow, by our tests."], "structure": {"cell": {"a": 7.555, "b": 7.591, "c": 10.618, "alpha": 67.4, "beta": 71.32, "gamma": 86.67}, "sites": [["Pb", "2i", 0.2193, 0.4741, 0.0587], ["Pb", "2i", 0.2623, 0.3565, 0.7261], ["H", "2i", -0.0053, 0.7852, 0.9868], ["H", "2i", 0.0342, 0.9742, 0.7825], ["H", "2i", 0.0785, 0.9089, 0.1292], ["H", "2i", 0.143, 0.6572, 0.4034], ["H", "2i", 0.2314, 0.0736, 0.5635], ["H", "2i", 0.4217, 0.8907, 0.8545], ["C", "2i", 0.037, 0.7369, 0.6423], ["C", "2i", 0.1762, 0.8503, 0.5003], ["C", "2i", 0.2184, 0.7846, 0.389], ["C", "2i", 0.2681, 0.0178, 0.4794], ["C", "2i", 0.3608, 0.8808, 0.2605], ["C", "2i", 0.4121, 0.1131, 0.3518], ["C", "2i", 0.4048, 0.8081, 0.1418], ["C", "2i", 0.4629, 0.0402, 0.2439], ["C", "2i", 0.4897, 0.7081, 0.6669], ["O", "2i", -0.0079, 0.5644, 0.6702], ["O", "2i", 0.0298, 0.1879, 0.2667], ["O", "2i", 0.0442, 0.0366, 0.8461], ["O", "2i", 0.0453, 0.3499, 0.952], ["O", "2i", 0.2742, 0.7919, 0.0967], ["O", "2i", 0.3374, 0.6423, 0.7724], ["O", "2i", 0.4296, 0.2355, 0.9053], ["O", "2i", 0.4425, 0.3703, 0.4207]], "relaxed_in": "r²SCAN+rVV10", "before_relaxation": {"source": "a measured one from the Crystallography Open Database", "space_group": "P-1", "cell": {"a": 7.607, "b": 7.737, "c": 10.789, "alpha": 69.52, "beta": 69.97, "gamma": 88.79}, "sites": [["Pb", "2i", 0.2163, 0.4836, 0.056], ["Pb", "2i", 0.2685, 0.3624, 0.7258], ["H", "2i", 0.0187, 0.7493, 0.9884], ["H", "2i", 0.0475, 0.9922, 0.7797], ["H", "2i", 0.0645, 0.9178, 0.142], ["H", "2i", 0.159, 0.667, 0.405], ["H", "2i", 0.2328, 0.0546, 0.5572], ["H", "2i", 0.4436, 0.8985, 0.8382], ["C", "2i", 0.0333, 0.7261, 0.6485], ["C", "2i", 0.172, 0.8449, 0.5022], ["C", "2i", 0.2219, 0.7769, 0.3929], ["C", "2i", 0.2662, 0.009, 0.484], ["C", "2i", 0.3659, 0.873, 0.2653], ["C", "2i", 0.4102, 0.1052, 0.3565], ["C", "2i", 0.413, 0.7992, 0.1437], ["C", "2i", 0.46, 0.0372, 0.2471], ["C", "2i", 0.492, 0.7127, 0.6628], ["O", "2i", 0.0015, 0.5567, 0.6757], ["O", "2i", 0.0361, 0.1977, 0.2639], ["O", "2i", 0.0395, 0.0358, 0.8434], ["O", "2i", 0.0432, 0.3532, 0.9504], ["O", "2i", 0.2811, 0.7988, 0.0943], ["O", "2i", 0.3391, 0.645, 0.7716], ["O", "2i", 0.434, 0.2551, 0.8948], ["O", "2i", 0.4388, 0.3596, 0.4274]]}}, "values": {"formation_energy_eV_per_atom": -0.78, "energy_above_hull_meV_per_atom": 121, "cohesive_energy_eV_per_atom": 5.28, "band_gap_eV": 3.26, "gap_is_direct": false, "least_direct_gap_eV": 3.27, "density_g_per_cm3": 4.11, "volume_Å3_per_atom": 10.62, "magnetic_order": "none", "formation_energy_with_spin_orbit_eV_per_atom": -0.755, "band_gap_with_spin_orbit_eV": 3.23, "least_direct_gap_with_spin_orbit_eV": 3.24, "covalent_groups_of_non_metals_per_formula_unit": {"OH": 1, "H2O": 1, "C9H3O6": 1}, "dimensions_of_bonding": 3, "is_polar": false, "nearest_neighbours_Å": {"H–O": 0.98, "H–C": 1.08, "C–O": 1.25, "C–C": 1.39, "Pb–O": 2.35}, "neighbours": {"Pb1": "7 O at 2.35 to 2.95 Å", "Pb2": "6 O at 2.42 to 2.74 Å [1 more O at 3.05 Å]", "H1": "1 O at 0.98 Å, facing 1 O at 1.88 Å (O–H···O 168°)", "H2 and H3": "1 O at 0.98 to 0.99 Å, facing 1 O at 1.66 to 1.69 Å (O–H···O 159 to 174°)", "H4, H5 and H6": "1 C at 1.08 to 1.09 Å", "C1, C7 and C9": "2 O at 1.25 to 1.28 Å (122 to 124° apart) and 1 C at 1.49 to 1.50 Å", "C2, C5 and C6": "3 C at 1.39 to 1.50 Å", "C3, C4 and C8": "1 H at 1.08 to 1.09 Å and 2 C at 1.39 to 1.40 Å (C–C–C 120 to 121°)", "O1 and O6": "1 C at 1.27 to 1.28 Å and 2 Pb at 2.53 to 2.72 Å", "O2, O5 and O8": "1 C at 1.25 to 1.26 Å and 1 Pb at 2.51 to 2.74 Å (C–O–Pb 89 to 120°)", "O3": "2 H at 0.98 and 0.99 Å (104° apart) and 1 Pb at 2.64 Å", "O4": "1 H at 0.98 Å and 3 Pb (1 at 2.35, 1 at 2.41 and 1 at 2.42 Å)", "O7": "1 C at 1.27 Å and 2 Pb at 2.48 and 2.95 Å"}, "shortest_distances_of_other_pairs_Å": {"Pb–C": 2.98, "Pb–Pb": 3.85}, "lowest_mixture_of_other_formulas": [{"formula": "H2O", "space_group": "R-3", "share_of_atoms": 0.3, "formation_energy_eV_per_atom": -1.067, "structure_is_from": "the Materials Project"}, {"formula": "Pb3(CO3)2(OH)2", "space_group": "C2", "share_of_atoms": 0.3, "formation_energy_eV_per_atom": -1.428, "structure_is_from": "our own calculations"}, {"formula": "C", "share_of_atoms": 0.3}, {"formula": "PbCO3", "space_group": "Pnma", "share_of_atoms": 0.1, "formation_energy_eV_per_atom": -1.531, "structure_is_from": "the Materials Project"}], "energy_above_that_mixture_meV_per_atom": 121}, "measured": ["Measured at an unlisted temperature: a = 7.607 Å, b = 7.737 Å, c = 10.789 Å, α = 69.52°, β = 69.97° and γ = 88.79° (Inorganic Chemistry, 2009; COD 4302625). The relaxed volume is 4.4% smaller. In the measured cell, the relaxed fractional coordinates put every atom but H within 0.15 Å of its measured place, and every H within 0.33 Å. A measured place of H is often rough, above all where it was found with X-rays, which hardly see H and put it too near the atom that it is bonded to."], "notes_on_the_results": {"notes": ["DFT reaches this structure both by itself and after a learned potential has taken the relaxation's first steps. No distortion of lower symmetry was looked for, except any that an order of spins or orbitals brings, so the crystal may be unstable against one.", "Through its 7 O, Pb1 shares a face with 1 Pb, and edges with 2 Pb. Through its 6 O, Pb2 shares a face with 1 Pb, and an edge with 1 Pb. That count leaves out C.", "No moments survive from a start with parallel spins.", "The band gap is indirect, from a point near k = (−0.09, 0.28, 0.5) to the zone-boundary point k = (0, 0, 0.5). At their nearest, the two edges' k-points lie 0.26 Å⁻¹ apart. The least direct gap lies at a point near k = (0, 0.13, −0.28). Here k is in the reciprocal axes of the conventional cell."]}, "run_times": {"relaxation_and_ground_state": ["The learned potential PET-MAD, first guess at the structure, which DFT may not use (50 atoms): 34 s on 4 vCPUs (AMD EPYC).", "r²SCAN+rVV10 single point, 3 runs (50 atoms): from 10 s (12 k-points) to 18 s (18 k-points, spin-polarised) on 16 vCPUs (AMD EPYC), summing to 43 s.", "r²SCAN+rVV10 relaxation, 3 runs (50 atoms): from 29 s (84 k-points, 2 steps) to 34 s (18 k-points, 11 steps) on 16 vCPUs (AMD EPYC), summing to 95 s.", "r²SCAN+rVV10 single point with band energies, 3 runs (50 atoms, 3×3×3 k-mesh): from 14 s (bands at 15 k-points) to 34 s (bands at 107 k-points) on 16 vCPUs (AMD EPYC), summing to 69 s.", "r²SCAN+rVV10+SOC single point with band energies (50 atoms, 12 k-points, bands at 13 k-points): 31 s on 16 vCPUs (AMD EPYC).", "Together these used 66 vCPU-minutes."]}}